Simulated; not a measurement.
{"formula": "HfS3", "space_group": "P2_1/m", "property": "surface energy and band edges", "of": {"face": "(1 0 1)", "termination": "S, with S at 0.18 Å and HfS at 1.27 Å beneath it as cut"}, "method": {"name": "r²SCAN+rVV10 on a slab, with HSE06 for the band edges that are marked so", "program": "dft", "known_error": "In our tests on ten faces, ionisation energies were on average 0.4 eV off in HSE06 and 0.8 in r²SCAN, and up to 1.1 and 1.7 too low (MgO), and seven faces' affinities 0.3 and 0.4 eV off on average, and up to 0.9 and 1.2; the surface energy is untested."}, "notes": ["Layers, chains or molecules can stay where the learned potential left them, with forces under the limit, so the outer atoms' moves are unsure.", "The cut breaks 5.1 Hf–S (2.71 Å) bonds per nm², for the two new faces together.", "The slab is bare and stoichiometric. A learned potential (PET-OMat) chose its cut and starting positions, from which r²SCAN+rVV10 relaxed it, with its middle held. A reconstruction may have been missed.", "The values leave out spin–orbit coupling.", "The remaining notes are on the crystal's structure and ground state.", "The gap in r²SCAN+rVV10 is typically 20 to 30% too narrow, by our tests."], "values": {"surface_energy_J_per_m2": 0.4, "ionisation_energy_eV": 6.04, "electron_affinity_eV": 4.62, "ionisation_energy_hse06_eV": 6.37, "electron_affinity_hse06_eV": 4.4, "gap_at_face_eV": 1.42, "tensile_surface_stress_averaged_over_directions_N_per_m": 0.2, "outer_atoms_move_out_from_slab_middle_A": {"S": 0.05}}, "structure": {"cell": {"a": 5.104, "b": 3.596, "c": 8.987, "beta": 97.43}, "sites": [["Hf", "2e", 0.2149, 0.25, 0.3453], ["S", "2e", 0.0302, 0.25, 0.8277], ["S", "2e", 0.6233, 0.25, 0.8301], ["S", "2e", 0.7377, 0.25, 0.4466]], "relaxed_in": "r²SCAN+rVV10", "starting_structure": "a calculated one from the Materials Project", "slab": {"atoms": 40, "thickness_A": 20.9, "surface_cell": {"a": 3.6, "b": 10.89, "gamma": 90.0}}}, "ground_state": {"method": "r²SCAN+rVV10", "program": "dft", "energy_above_hull_meV_per_atom": 0, "magnetic_order": "none"}, "run_times": {"this_property": ["The learned potential PET-OMat, first guess at the structure, which DFT may not use (8 atoms): 11 s on 4 vCPUs (AMD EPYC).", "The learned potential PET-OMat, screening and relaxations of candidate slabs, 3 runs (at most 128 atoms): from 41 s (1 face) to 1.9 min (13 faces) on 16 vCPUs (Intel Xeon), summing to 3.8 min.", "r²SCAN+rVV10 relaxation in a fixed cell, 8 runs (cell with vacuum): from 19 s (24 atoms, 20 k-points, 2 steps) to 3.2 min (40 atoms, 10 k-points, 5 steps) on 16 vCPUs, summing to 10 min.", "r²SCAN+rVV10 single point, 9 runs: from 9 s (8 atoms, 72 k-points) to 2.8 min (24 atoms, 12 k-points, cell with vacuum) on 4 vCPUs, summing to 9.2 min.", "r²SCAN+rVV10 single point, 6 runs (cell with vacuum): from 13 s (24 atoms, 24 k-points) to 50 s (40 atoms, 18 k-points) on 16 vCPUs, summing to 3.0 min.", "r²SCAN+rVV10 single point with band energies, 4 runs (cell with vacuum): from 21 s (24 atoms, 24 k-points, bands at 37 k-points) to 2.2 min (40 atoms, 18 k-points, bands at 23 k-points) on 16 vCPUs, summing to 5.4 min.", "r²SCAN+rVV10 single point with band energies, 2 runs (8 atoms, bands at 1 k-point): 13 s (96 k-points) and 34 s (50 k-points) on 4 vCPUs (Intel Xeon).", "HSE06 single point with band energies (8 atoms, 96 k-points, bands at 4 k-points): 1.8 min on 16 vCPUs (AMD EPYC).", "HSE06 single point, 4 runs (cell with vacuum): from 41 s (16 atoms, 12 k-points) to 9.9 min (24 atoms, 8 k-points) on 16 vCPUs, summing to 20 min.", "Together these used 12 vCPU-hours.", "These runs were for 4 cuts of its faces together."]}}